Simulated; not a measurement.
{"formula": "Tl2Zn3RuF12", "space_group": "R-3m", "property": "magnetic ground state among collinear orders", "method": {"name": "r²SCAN", "program": "dft", "known_error": "On insulators without a U in our tests, it told rightly whether a magnet has a net moment or is an antiferromagnet in 124 of 135, missed measured ordered moments by 0.4 μB on average, and gave an order to 9 of 22 that really have none. Its competing phases and elements may have used any of our builds. Put on one zero, their energies agreed within 0.13 meV per atom in nine of ten, but about one magnetic run in fifty ended in another state."}, "notes": ["The moments are spins alone, and a site's is that within a sphere whose radius is about 0.4 of its atom's shortest bond. That holds only a third to three quarters of a 4d or 5d ion's spin.", "A label such as F1 counts that element's sites, in the structure's order.", "The values with spin–orbit coupling rest on a further run, with no atom moved and the spins started along c. All the others leave it out.", "The magnetic orders were compared without spin–orbit coupling, which is strong on Ru, and can change which is lowest."], "caution": "Some of these results are doubtful; see the notes after them.", "values": {"magnetic_order": "ferromagnetic", "kind_of_order_is_decided_in_this_method": false, "net_moment_μB_per_formula_unit": 2.0, "magnetisation_T": 0.082, "site_moments_μB": {"Ru": 1.19, "F1": 0.06}, "with_spin_orbit": {"sizes_of_spin_moments_μB": {"Ru": 1.19}, "net_spin_moment_μB_per_formula_unit": 1.99}, "without_it_on_the_same_k_points": {"sizes_of_spin_moments_μB": {"Ru": 1.19}, "net_spin_moment_μB_per_formula_unit": 2.0}, "list_of_orders": [{"order": "spins opposed in none of the Ru–Ru pairs at 7.24 Å and all at 7.51 Å", "energy_meV_per_magnetic_atom": -0.2}, {"order": "spins opposed in 2/3 of the Ru–Ru pairs at 7.24 Å and 2/3 at 7.51 Å", "energy_meV_per_magnetic_atom": -0.1}, {"order": "spins opposed in 2/3 of the Ru–Ru pairs at 7.24 Å and 1/3 at 7.51 Å", "energy_meV_per_magnetic_atom": -0.1}, {"order": "parallel spins", "energy_meV_per_magnetic_atom": 0}]}, "structure": {"cell": {"a": 7.241, "c": 18.7}, "sites": [["Tl", "6c", 0, 0, 0.4054], ["Zn", "9d", 0.5, 0, 0.5], ["Ru", "3a", 0, 0, 0], ["F", "18h", 0.1289, 0.8711, 0.9442], ["F", "18h", 0.135, 0.865, 0.1896]], "relaxed_in": "r²SCAN", "starting_structure": "a calculated one from the Alexandria database"}, "ground_state": {"method": "r²SCAN", "program": "dft", "energy_above_hull_meV_per_atom": 45}, "notes_on_the_results": {"notes": ["By their coarse meshes of k-points, the list's energies can be several meV off.", "The magnetic order is undecided, since the lowest states are too close to rank with confidence. One of them has opposed spins and no net moment, and the values are for another. The spins lie 7.2 Å or more apart and hardly couple, so they would be paramagnetic at all but the lowest temperatures.", "No state is clearly lower than this one, of those found from five collinear starts. The list's distances and energies, per Ru, are from rougher runs with fewer k-points, on the structure relaxed from parallel spins. With the full k-points, and relaxed only where that promised a gain, the best other state lies 0.2 meV per Ru lower. That is so slight that parallel spins are shown by convention. The gap depends on the order: in r²SCAN and on the same k-points, another state, with opposed spins and no net moment, has a gap that is 0.06 eV wider. The list leaves out the state without moments, which lies at +1102.", "Without a U, the gap in r²SCAN of a compound with moments on an open d shell can be several times too narrow."]}}